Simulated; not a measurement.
{"film": "amorphous In–Ga–Sn oxide (In:Ga:Sn = 4:1:1)", "defect": "an oxygen vacancy", "series": "Oxygen vacancies in amorphous In–Ga–Sn oxide (In:Ga:Sn = 4:1:1), from site to site", "method": "Plane-wave PAW DFT in our DFT code, at the one k-point (¼, ¼, ¼) and at the film's own fixed lattice. r²SCAN found the structures, with the middle of a smooth cutoff at 330 eV in the searches and then at 540 eV. HSE06, DD-PBE0 and HISS are single points at those structures, at 510 eV. DD-PBE0 has 1/ε∞ = 0.254 of exact exchange, by the film's calculated ε∞, and HISS is a double range-separated hybrid. An even number of electrons was relaxed without spin, and then tested for a lower magnetic state in r²SCAN, but in the hybrids only at saddles with a narrow gap. \"HSE06, relaxed\" is no single point, but has each structure converged again in HSE06. At each charge DFT relaxed starting structures about the site, and for a full shell that stayed there a learned potential proposed more. The lowest form at the site was taken, which needn't be the lowest in the cell. Where hops were searched, it then settled, step by step, into any lower minimum that it reaches with its electrons kept, either over less than 0.2 eV or, if that minimum is no hop away, by a way no higher than its lowest hop. Values are for the settled form unless they say otherwise. A vacancy lies at that O site of the perfect film which is left over when all O are matched to those by the least movement, so it can move while trapped electrons stay on some of the same metals. An ionised one often settles at another site, and its main level then includes that move. Annealing, which wasn't done, would let an ionised one find lower sites and the glass close up further about it, and so raise its levels. Where no other start held two electrons, some moved metals or an O by 1 to 3 Å to make room for them, and how fast such a form arises is unknown. A formation energy has the Fermi level at the conduction edge, counts O from ½O₂ and H from ½H₂ at rest, and has Kumagai and Oba's correction for a charge's images. A level (q/q′) is the Fermi level at which those charges tie. Levels are counted from the same method's conduction edge in the perfect cell, with its atoms at rest, so a negative one is in the gap and a positive one in the band. That edge is at Γ, from a 2×2×2 mesh. Electrons that spread over more than a quarter of the atoms are the band's, and give no value. Atoms' shares and charges, lengths and harmonic wavenumbers are r²SCAN's. A free energy adds the ideal gas and three modes for each atom that comes or goes, and no other change in the film's vibrations or edges. To see whether the glass itself had relaxed, each full shell's form was undone, with any missing O put back in the best of up to 25 holes. A form one hop away wasn't, and may include such a gain. It's the end of one of the lowest few hops, and others may end lower. A metal counts as bonded to O and to H within 2.65 and 2.45 Å for In, 2.35 and 2.2 Å for Ga and 2.6 and 2.35 Å for Sn. A bond to O is broken or made if it passes that by 0.15 Å on both sides. Coordinates are in Å from the O, the vacant site, the H or the middle of two H.", "film's_making": "The film is modelled by 6 cubic and periodic cells of 155 atoms, with no surface and no hydrogen of their own. They're fully oxidised (In at +3, Ga at +3, Sn at +4), so no cation dopes them, and they have no carriers. A learned potential cooled each from a melt, at 30 K/ps from 1,900 to 700 K, at no pressure. Its cations began mixed at random, and cells so small can't show whether they would separate. r²SCAN relaxed the cells to zero pressure, though a cube keeps a shear stress, mostly of 1 to 2 GPa, and aged them: it put a vacancy (neutral, and +2) or a proton at each O, or a hydride beside each metal atom, relaxed, undid that and relaxed again, and kept forms that were over 0.04 eV lower with no O–O or metal–metal bond. A wider search can still find lower ones. A sputtered or ALD film isn't made so, and its structure may differ.", "known_errors": "A random sample of defects was repeated, across some tens of amorphous oxides of In or Sn with various other cations. At the same structures, 34 r²SCAN levels differed in VASP by 0.03 eV, and 70 formation energies by 0.05 (root mean squares; 2 and 4% of the gap). From each method's conduction edge, 136 levels lay on average 0.53 eV higher in r²SCAN than in the RPA with G₀W₀'s edge, and 0.38 higher in HSE06 (20 and 14% of G₀W₀'s gap). DD-PBE0's and HISS's differed from the RPA's by 2 and 4% of it (root mean squares), though their gaps are 19 and 23% wider. None of those was a one-electron level, or that of a hydroxyl's own search. The following tests are of the same methods in amorphous In–Ga–Zn oxides, and not in this film. At 34 sites r²SCAN's search was repeated with twice the effort and another seed. Of their 60 forms, 49 kept their energy within 0.05 eV. Seven came out lower, by up to 0.4 eV (about 30% of r²SCAN's gap), and four higher, by up to 0.75. Forms in five compositions were relaxed again in cells eight times as large, in r²SCAN at the lower cutoff and with no new search. Some bare vacancies then gave their electrons to the band, and fell by 0.4 to 1.5 eV (30% of r²SCAN's gap or more), so the small cell can hold forms that a film wouldn't. They were all three neutral ones whose filled level lay within 0.3 eV of the conduction edge, three of 13 from there to 0.7, and seven of nine at +1 within 0.6, but none of 13 deeper forms. With electrons kept at the defect, 39 levels moved by 0.05 eV (root mean square; 4% of that gap), and 81 formation energies by 0.06, but 20 others, in which more than five atoms move over 0.5 Å, by 0.18 (15%). Where the ionised vacancy barely stays at its site, how far it settles depends on the search. ", "lab_check": "Nothing that this method gives for defects in this film has been checked against measurements. Against six measured amorphous oxides with Sn or Mg, HSE06's gaps were on average 31% too narrow, and HISS's and DD-PBE0's 12 and 15% off (root mean squares). What follows is of the same method in oxides of In, Ga and Zn alone. We found no measured thermodynamic level or formation energy of this defect in an amorphous film, so those and their trends with composition are unchecked. In crystalline ZnO, each method makes the vacancy deep, with no stable +1 charge, as is observed. Its filled level's depth there was 32% (1.0 eV) less than its absorption peak's energy in HSE06, which misses our bar of 0.8 eV, and 9 to 11% less in DD-PBE0 and HISS. With no bar set, 53 neutral vacancies' filled levels in amorphous InGaZnO₄ were compared with the mean optical depths of states in two sorts of transistor, which were put down to vacancies only by comparison with DFT. On average HSE06's were 17 and 31% too shallow, DD-PBE0's 36 and 13% too deep, and HISS's within 15%. HSE06's gap of amorphous InGaZnO₄ is 21% under measured ones, and DD-PBE0's and HISS's are 8 to 9% over.", "cell": {"atoms": "In40 Ga10 Sn10 O95", "side_Å": 12.58, "film's_density_g/cm³": 6.61}, "site": "cell 1, site 147 (In3), an O that was chosen at random, apart from its cell's others", "that_O_in_the_perfect_film": {"its_metals_(and_how_many_O_each_has)": "In at 2.08 Å (5 O), In at 2.10 Å (5 O), In at 2.10 Å (6 O)", "Bader_charge_e": -1.25, "electron's_potential_energy_over_the_mean_at_O_eV": 0.29, "atoms_within_3.5_Å_xyz": "O 0.00 0.00 0.00; In 0.71 0.11 1.95; In 0.35 1.67 -1.22; In -2.01 -0.60 0.02; O -0.76 1.91 1.96; O -0.93 -2.77 -0.32; O -2.67 1.42 0.02; O 1.03 0.44 -2.93; O 0.94 -1.98 2.26; O 2.33 2.05 -0.77; O -1.98 -1.12 -2.31; O -2.16 -0.72 2.37; O -1.36 1.87 -2.44; O 2.96 -0.89 -1.33; O -0.14 3.47 -0.13"}, "cell's_gap_eV": {"r²SCAN": 1.23, "HSE06": 2.22, "DD-PBE0": 2.95, "HISS": 3.2, "HSE06, relaxed": 2.28}, "calculated_static_permittivity_in_the_correction": 15.8, "charges": [{"charge": "+2", "starting_structures": "30, of which 1 went to another place or bonding", "has_settled_at_another_O_site": {"its_metals_(and_how_many_O_each_has)": "Ga at 1.90 Å (5 O), In at 2.12 Å (7 O), In at 2.12 Å (5 O), In at 2.33 Å (5 O)", "Bader_charge_e": -1.3, "electron's_potential_energy_over_the_mean_at_O_eV": 0.07}, "from_the_chosen_site_Å": 2.84, "film's_change": {"furthest_move": "O by 2.37 Å", "move_over_0.5_Å": "4 O and 3 In", "bonds_broken": "4 In–O, 1 Ga–O and 1 Sn–O", "bonds_made": "4 In–O"}, "atoms_within_3.5_Å_xyz": "In 1.29 1.37 0.60; O 0.34 1.44 -1.44; O 0.00 0.58 2.03; In -1.41 -0.82 1.43; Ga -1.49 1.14 -1.28; O 0.74 -1.62 -1.54; O -2.43 1.00 0.35; In 1.98 -1.94 0.14; O -1.92 -0.48 -1.98; O 2.74 -0.13 0.63; O 0.65 -2.04 1.91; O -1.45 -2.63 0.40; In 1.12 -0.14 -2.99; In -1.18 -2.48 -1.86; O -0.93 3.06 1.38", "formation_energy_eV": {"r²SCAN": 1.72, "HSE06": 1.84, "DD-PBE0": 2.5, "HISS": 2.96, "HSE06, relaxed": 1.96}, "of_which_the_images'_correction_in_r²SCAN_eV": 0.33, "a_lower_form_one_hop_away": {"hop": "the vacancy moves", "barrier_in_r²SCAN_eV": 0.32, "formation_energy_eV": {"r²SCAN": 1.42, "HSE06": 1.5, "DD-PBE0": 2.16, "HISS": 2.61, "HSE06, relaxed": 1.59}}, "formation_energy_at_the_chosen_site,_before_it_settles_eV": {"r²SCAN": 2.63, "HSE06": 2.87, "DD-PBE0": 3.53, "HISS": 4.15, "HSE06, relaxed": 2.97}}, {"charge": "+1", "starting_structures": "4, of which 4 gave electrons to the conduction band", "no_form": "r²SCAN found none here, and the hybrids weren't tried."}, {"charge": "0", "starting_structures": "28, of which 6 gave electrons to the conduction band", "trapped_electrons": {"of_the_highest_filled_level": "In with 4 O has 17% (and gains 0.53 e), In with 4 O has 14% (and gains 0.43 e), In with 5 O has 8% (and gains 0.25 e)", "closest_of_those_metals": "In–In at 3.11 Å, against 3.55 in the perfect film"}, "film's_change": {"furthest_move": "In by 0.37 Å"}, "atoms_within_3.5_Å_xyz": "In 0.26 1.39 -1.00; In 0.62 0.13 1.83; In -2.03 -0.60 0.04; O -0.89 -2.67 -0.31; O -0.78 1.93 1.98; O -2.65 1.42 0.03; O 0.99 0.41 -2.86; O 0.94 -1.94 2.22; O 2.27 2.00 -0.86; O -1.97 -1.10 -2.30; O 2.87 -0.89 -1.26; O -2.16 -0.70 2.35; O -1.32 1.87 -2.39; O -0.14 3.42 -0.14; O 1.98 1.68 2.24", "trapped_electrons'_Kohn–Sham_level_eV": {"r²SCAN": -0.75, "HSE06": -1.29, "DD-PBE0": -1.97, "HISS": -1.85, "HSE06, relaxed": -1.35}, "formation_energy_eV": {"r²SCAN": 3.62, "HSE06": 3.42, "DD-PBE0": 3.44, "HISS": 3.91, "HSE06, relaxed": 3.42}}], "level_(+2/0)_from_the_conduction_edge_eV": {"r²SCAN": 0.95, "HSE06": 0.79, "DD-PBE0": 0.47, "HISS": 0.47, "HSE06, relaxed": 0.73}, "that_level_with_the_lower_forms_one_hop_away_eV": {"r²SCAN": 1.1, "HSE06": 0.96, "DD-PBE0": 0.64, "HISS": 0.65, "HSE06, relaxed": 0.91}, "stable_charge_at_the_conduction_edge,_before_any_hop": {"r²SCAN": "+2", "HSE06": "+2", "DD-PBE0": "+2", "HISS": "+2", "HSE06, relaxed": "+2"}, "those_methods_agree_on_it": true, "levels_with_every_charge_at_the_chosen_site_eV": {"(+2/0)": {"r²SCAN": 0.49, "HSE06": 0.27, "DD-PBE0": -0.04, "HISS": -0.12, "HSE06, relaxed": 0.22}}, "notes": ["At charge +2, the film doesn't go back once the defect is undone, but in r²SCAN stays 0.12 eV over where it began.", "At charge 0, r²SCAN's search found a way under 0.2 eV high on which it gives electrons to the conduction band."], "note_on_the_runs": "A run of rough relaxations has up to four, with the time of all and the steps of the longest.", "run_times": ["rough r²SCAN relaxations of a search, in our DFT code, 36 runs (154 to 155 atoms): 78 to 1,866 s each on 4 vCPUs (AMD EPYC, Intel Xeon).", "relaxations with a learned potential, and not DFT, 2 runs (154 atoms): 6 to 7 s each on one shared H100.", "r²SCAN relaxation and single point, in our DFT code, 5 runs (154 to 155 atoms): 215 to 722 s each on 8 vCPUs (AMD EPYC, Intel Xeon).", "single points in HSE06, DD-PBE0, HISS, with the search for lower states, in our DFT code, 4 runs (154 to 155 atoms): 39 to 72 s each on one H100.", "HSE06 relaxation and single point, in our DFT code, 4 runs (154 to 155 atoms): 22 to 27 s each on one H100.", "the molecule O₂ in each method, in our DFT code (2 atoms): 59 s on one H200.", "r²SCAN force constants by finite differences, in our DFT code (155 atoms): 171 s on 8 vCPUs (AMD EPYC).", "single points in r²SCAN, HSE06, DD-PBE0, HISS, with the search for lower states, in our DFT code (155 atoms): 106 s on one H100.", "single points in HSE06, with the search for lower states, in our DFT code (155 atoms): 34 s on one H100."]}